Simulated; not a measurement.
{"formula": "La4NS3Cl3", "space_group": "P6_3mc", "property": "vacancy", "of": {"defect": "S vacancy", "charge": 0}, "method": {"name": "r²SCAN supercell, relaxed in a fixed cell", "program": "dft", "known_error": "In 25 pure metals the vacancy's energy was 0.3 eV from the measured one on average and up to 1.1 eV off, and five vacancies other than O's in compounds with a gap were 0.2 to 1.1 eV too low; no alloy or metallic compound was checked, and of magnetic compounds only two oxides, whose O vacancies were 0.3 and 0.9 eV too high."}, "notes": ["It is in a supercell of 66 atoms that repeats every 11.8 Å.", "In the compound the chemical potential of S is at most its element's, and wherever it is lower, the vacancy costs less by as much.", "Only the neutral defect was calculated, though in a crystal with a gap a charged one may cost less.", "The remaining notes are on the crystal's structure and ground state.", "The gap in r²SCAN is typically 20 to 30% too narrow, by our tests."], "values": {"formation_energy_with_its_atom_put_in_its_element_eV": 4.68, "the_same_with_no_atom_moved_eV": 4.77, "element_as": "orthorhombic S₈ (space group Fddd)", "change_of_net_moment_muB": 0.0}, "structure": {"cell": {"a": 9.456, "c": 7.032}, "sites": [["La", "2b", "1/3", "2/3", 0], ["La", "6c", 0.2011, 0.7989, 0.4583], ["N", "2b", "1/3", "2/3", 0.3443], ["S", "6c", 0.4685, 0.5315, 0.7392], ["Cl", "6c", 0.1312, 0.8688, 0.0673]], "relaxed_in": "r²SCAN", "starting_structure": "a calculated one from the Materials Project"}, "ground_state": {"method": "r²SCAN", "program": "dft", "energy_above_hull_meV_per_atom": 0, "magnetic_order": "none"}, "notes_on_the_results": {"notes": ["Relaxing moves the nearest atoms: 5 La by between 0.09 Å inwards and 0.05 Å outwards; 1 N by 0.02 Å inwards.", "The crystal's gap in r²SCAN is 3.36 eV, and the vacancy leaves 2.0 electrons in it, about 2.4 eV above the valence band.", "A learned potential (PET-OMat) gave DFT its first guess, and found no other low minimum by pushing the atoms around this vacancy."]}, "run_times": {"this_property": ["The learned potential PET-OMat, relaxations of a supercell with a vacancy (65 atoms, 1 defect position): 60 s on 16 vCPUs (AMD EPYC).", "r²SCAN relaxation in a fixed cell, 2 runs (4 k-points): 32 s (66 atoms, 5 steps) and 39 s (65 atoms, 7 steps) on 16 vCPUs (AMD EPYC).", "r²SCAN single point, 4 runs (65 atoms): from 17 s (4 k-points) to 95 s (3×3×3 k-mesh) on 16 vCPUs (AMD EPYC), summing to 4.1 min.", "r²SCAN single point, 2 runs (22 atoms): 12 s (12 k-points) and 35 s (81 k-points) on 4 vCPUs (AMD EPYC).", "Together these used 1.7 vCPU-hours.", "Its runs, timed or not, include those on the perfect crystal, but not any shared ones behind its element's energy."]}}